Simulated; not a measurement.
{"formula": "BaCu2F8", "space_group": "P-1", "property": "magnetic ground state among collinear orders", "method": {"name": "r²SCAN", "program": "dft", "known_error": "On insulators without a U in our tests, it told rightly whether a magnet has a net moment or is an antiferromagnet in 124 of 135, missed measured ordered moments by 0.4 μB on average, and gave an order to 9 of 22 that really have none. Its competing phases and elements may have used any of our builds. Put on one zero, their energies agreed within 0.13 meV per atom in nine of ten, but about one magnetic run in fifty ended in another state."}, "notes": ["The moments are spins alone, and a site's is that within a sphere whose radius is about 0.4 of its atom's shortest bond.", "A label such as F1 counts that element's sites, in the structure's order."], "caution": "Some of these results are doubtful; see the notes after them.", "structure": {"cell": {"a": 4.654, "b": 6.188, "c": 5.861, "alpha": 75.57, "beta": 70.88, "gamma": 89.7}, "sites": [["Ba", "1a", 0, 0, 0], ["Cu", "2i", 0.4943, 0.492, 0.2539], ["F", "2i", 0.3964, 0.7887, 0.1985], ["F", "2i", 0.3857, 0.7926, 0.7049], ["F", "2i", 0.2279, 0.4198, 0.0862], ["F", "2i", 0.2287, 0.4171, 0.5974]], "relaxed_in": "r²SCAN", "starting_structure": "a calculated one from the Alexandria database"}, "values": {"magnetic_order": "ferromagnetic", "kind_of_order_is_decided_in_this_method": false, "net_moment_μB_per_formula_unit": 4.0, "magnetisation_T": 0.3, "site_moments_μB": {"Cu": 1.19, "F1": 0.13, "F2": 0.17, "F3": 0.24, "F4": 0.24}, "list_of_orders": [{"order": "spins opposed in none of the Cu–Cu pairs at 2.93 Å, none at 4.58 Å and all at 6.06 Å", "energy_meV_per_magnetic_atom": -0.3}, {"order": "parallel spins", "energy_meV_per_magnetic_atom": 0}, {"order": "spins opposed in none of the Cu–Cu pairs at 2.93 Å, all at 4.58 Å and none at 6.06 Å", "energy_meV_per_magnetic_atom": 0.7}, {"order": "spins opposed in none of the Cu–Cu pairs at 2.93 Å, all at 4.58 Å and all at 6.06 Å", "energy_meV_per_magnetic_atom": 0.9}, {"order": "spins opposed in all of the Cu–Cu pairs at 2.93 Å, none at 4.58 Å and none at 6.06 Å", "energy_meV_per_magnetic_atom": 26}]}, "ground_state": {"method": "r²SCAN", "program": "dft", "energy_above_hull_meV_per_atom": 59}, "notes_on_the_results": {"notes": ["By their coarse meshes of k-points, the list's energies can be several meV off.", "The crystal's relaxation moved far from the starting structure.", "The magnetic order is undecided, since the lowest states are too close to rank with confidence. One of them has opposed spins and no net moment, and the values are for another.", "No state is clearly lower than this one, of those found from 22 collinear starts. The list's distances and energies, per Cu, are from rougher runs with fewer k-points, on the structure relaxed from parallel spins. With the full k-points, and relaxed only where that promised a gain, the best other state lies 0.3 meV per Cu lower. That is so slight that parallel spins are shown by convention. The gap depends on the order: in r²SCAN and on the same k-points, another state, with opposed spins and no net moment, has a gap that is 0.05 eV wider. In the rougher runs, an opposed order at +0.9 meV per Cu has a gap in r²SCAN that is 0.13 eV wider than parallel spins'. The list leaves out further states, from +10.5 up.", "Without a U, the gap in r²SCAN of a compound with moments on an open d shell can be several times too narrow."]}}